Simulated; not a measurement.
{"title": "Solution and diffusion of F in amorphous Ru₇₂B₂₈", "host": "amorphous Ru₇₂B₂₈", "guest": "F", "method": "Plane-wave PAW DFT in VASP 6.6.1, as means over periodic cells of 100 to 120 atoms that learned potentials quenched. The learned potential PET-MAD-S 1.6 mapped the guest's sites and hops. r²SCAN chose among them, and relaxed the lowest site and the highest saddle. PBEsol and RPBE are single points on those structures, scaled to their own volumes of the host, and may themselves prefer others. The searches, relaxations and vibrations used 400 eV, the k-point (¼, ¼, ¼), Gaussian smearing of 0.15 eV and, for most elements, cheaper PAW files. The final single points used 500 eV, a shifted 2×2×2 mesh and smearing of 0.1 eV, extrapolated to none, with the files B_GW, F_GW_new, Ru_pv. Atoms were moved without spin. r²SCAN's final run was repeated from starting moments for the glass alone, and for another structure if that or a rough test of its own gained over 0.01 eV. The lower counts, and the other methods have no spin. r²SCAN favours moments, so a few μB in a cell needn't mean that the real glass is magnetic. The potential's own forces on the glass alone were subtracted from it, and we added weak springs against the glass's rearrangements, which it puts too low. Sites and tops were ranked by DFT's single points, less the potential's estimate of their further relaxation, and it also chose the steps of DFT's relaxations. The highest saddle was converged on DFT's forces, has a negative curvature along its mode, and was relaxed to both sides. The energies of the other sites and tops are r²SCAN's single points at structures that the potential relaxed, and so are too high, and can lie over the converged saddle. The chain's neighbours and jumps are all the potential's, and its sample of places is spread evenly over the potential's ranking.", "lab_check": "This sort of case hasn't been checked against measurements. For H in metallic glasses, the same calculation mostly gave barriers that were too high, by 30 to 80%, and too low a D.", "known_errors": "Six cells with H, O or F were repeated in r²SCAN in four ways: on a 3×3×3 mesh, at 600 eV with more exact PAW files, relaxed on the final settings, and in a second program (our DFT code). The activation energy of diffusion moved by at most 0.08 eV or 6%, and the solution energy by at most 0.03 eV or 14% for H, and 0.11 eV or 3% for O and F. The search can err by more. A harder map, from another seed, changed neither energy in three cells with H. In six with O or F it left the solution energy alone, and changed the activation energy by −7 to +3%, or once by −13% through a fall of the glass's own. In three with Cl it moved the solution energy by −0.9 to +0.2 eV (up to 70%), and the activation energy by −8 to +39%. Relaxing four more sites in DFT gave a lower total energy in 2 of 12 cells with O or F, by 8 and 24% of the activation energy, perhaps through falls of the glass's own. No other guest had these tests. They came before a further search, with the guest in each host atom's place, which a cell names if it had it. Between the cells of one glass, the activation energy of diffusion has a standard deviation of about 15%. The solution energy's is 0.06 eV for H in alloys and 0.2 eV in nitrides and carbides (of a typical 0.4 eV), 0.2 to 0.3 eV for N, O and F (about 10%), 0.3 to 0.4 eV for B, C and Cl (35 to 50%), and 0.2, 0.45 and 0.7 eV for He, S and Ar (about 20%). Br's is 0.7 eV, as large as its typical value. A smaller difference between two hosts may be chance.", "the_host": {"cells": "3 periodic cells with no surface, chosen from four or five for a low energy and no strong Bragg peak, though so small a cell can be partly ordered or demixed. Learned potentials quenched them from the melt (NEP89, under 1 GPa, at about 10, 40 and 600 K/ps). The learned PET-MAD-S 1.6 annealed each briefly and kept whichever of 270 or more local disturbances, swaps of unlike atoms among them, lowered it, and r²SCAN relaxed it to about zero stress, in our DFT code, which also gave its density and modulus. Such a glass can still settle further, and a deposited film can be more porous, less pure or crystalline.", "atoms_in_a_cell": {"B": 30, "Ru": 78}, "density_g_cm3": 10.73, "rough_bulk_modulus_GPa": 310.0}, "definitions": "The guest is one added, neutral atom in a cell of fixed size. No atom is taken out, so a slow reaction with the film could end lower. Its solution energy is that of the lowest site found, over the glass and one atom's share of F₂ gas, in the same method. The activation energy of permeation is that of the highest saddle on the lowest chain of hops found that repeats without end, in whichever direction is easiest, from the same zero, and can be negative. That of diffusion is the difference of the two. Both are for a dilute guest that has found the lowest site, with no pores, surfaces or other guests, and none of the three includes vibrations. A chain restores the glass once in each period, so any easier way that leaves it changed, as by trading places with its atoms, is missed. Sites at which the potential shows that the glass has had a fall of its own aren't used. Where DFT still finds that the glass's moves at the site or the saddle lower it without the guest, that energy counts from the lower glass. The guest's own damage can hide such a fall, and none is taken out of the total energies of the chain and the other places. Vibrations are the guest's own, harmonic, with the host held, and at the saddle the two highest count. All three can be real there, since the unstable mode also moves the host. A zero-point term is to be added to its energy. D can be off by several orders of magnitude, and by most when cold. It's the chain's mean squared jump times the quantum harmonic rate from the lowest site over the highest saddle, with no tunnelling, no other sites filled and no other saddles. Its mean over the cells is geometric. A partial volume comes from the rise in pressure and the host's rough bulk modulus, and so does the estimated change at a relaxed volume, which isn't included in any value. Neighbours are at most 15% farther than the nearest atom, or 28% once each distance is divided by the sum of the two covalent radii. atoms_near gives the x, y and z from the guest, in Å, of the atoms within 3.4 Å. Charges are Bader's.", "means_over_the_cells": {"solution_energy_eV": {"PBEsol": -0.38, "RPBE": -0.25}, "activation_energy_of_permeation_eV": {"r²SCAN": 1.45, "PBEsol": 1.64, "RPBE": 1.87}, "activation_energy_of_diffusion_eV": {"r²SCAN": 2.27, "PBEsol": 2.02, "RPBE": 2.13}, "zero-point_terms_eV": {"r²SCAN": {"solution_energy": 0.02, "activation_energy_of_permeation": 0.01, "activation_energy_of_diffusion": 0.0}}, "log10_of_D_in_m²_per_s": {"25 °C": {"r²SCAN": -45.4, "PBEsol": -41.2, "RPBE": -43.0, "spread": 4.2}, "100 °C": {"r²SCAN": -37.7, "PBEsol": -34.3, "RPBE": -35.7, "spread": 3.3}, "400 °C": {"r²SCAN": -24.0, "PBEsol": -22.1, "RPBE": -22.9, "spread": 1.9}}, "log10_of_the_ideal_gas's_pressure_in_bar_that_half_fills_the_lowest_site": {"25 °C": {"r²SCAN": -19.2, "PBEsol": -4.2, "RPBE": 0.0, "spread": 19.2}, "100 °C": {"r²SCAN": -13.7, "PBEsol": -1.7, "RPBE": 1.7, "spread": 15.3}, "400 °C": {"r²SCAN": -4.1, "PBEsol": 2.6, "RPBE": 4.4, "spread": 8.5}}}, "methods_agree_on_the_sign_of": {"solution_energy": true, "activation_energy_of_permeation": true}, "methods'_spread_as_a_%_of_the_activation_energy_of_diffusion": 11, "by_cell": {"cell 1": {"search": "On the potential, 220 starts, 100 shakes of the lower sites and 774 rough paths gave sites at 128 places over 1 Å apart, and 61 saddles. No saddles were found to join 24 of the paths that were refined, which count by their highest points. In its further search for the lowest site, 1038 starts had the guest in a host atom's place, and that atom in a hole beside it.", "solution_energy_eV": {"r²SCAN": -1.07, "PBEsol": -0.66, "RPBE": -0.45}, "activation_energy_of_permeation_eV": {"r²SCAN": 1.52, "PBEsol": 1.72, "RPBE": 1.93}, "activation_energy_of_diffusion_eV": {"r²SCAN": 2.59, "PBEsol": 2.38, "RPBE": 2.39}, "r²SCAN": {"lowest_site": {"neighbours_Å": "Ru 2.11, Ru 2.13, Ru 2.25, Ru 2.57", "charge_e": -0.71, "cell's_moment_μB": {"with_the_guest": 0.0, "glass_alone": 0.0}, "wavenumbers_per_cm": "200, 295, 358", "partial_volume_Å³": 9.3, "estimated_change_at_a_relaxed_volume_eV": -0.12, "host's_largest_move_Å": "B 2.69", "without_the_guest": "the glass relaxes to another state, at +0.29 eV on the searches' settings"}, "highest_saddle": {"neighbours_Å": "B 1.89, Ru 2.11, Ru 2.22, Ru 2.27, Ru 2.28", "charge_e": -0.75, "cell's_moment_μB": {"with_the_guest": 0.0, "glass_alone": 0.0}, "wavenumbers_per_cm": "131, 223, 315", "partial_volume_Å³": 10.1, "estimated_change_at_a_relaxed_volume_eV": -0.14, "host's_largest_move_Å": "Ru 0.58", "without_the_guest": "the glass relaxes back", "atoms_near": "B -0.83 -1.10 1.29; Ru 1.62 0.38 -1.29; Ru -2.14 0.55 0.22; Ru -0.63 -1.07 -1.90; Ru 0.19 1.22 1.91; B 1.91 -0.53 1.28; B 1.47 -1.81 -1.41; B -1.20 2.54 0.29; Ru -1.17 1.88 -1.83; Ru 1.21 -2.57 0.63; Ru 0.87 3.00 -0.05; B -2.68 -0.43 -1.57; Ru 0.65 -1.13 2.87; Ru -2.28 -2.20 0.22; Ru 2.87 1.31 0.87"}, "total_energies_over_the_lowest_site's_on_the_searches'_settings_eV": {"an_even_sample_of_the_places": [["4 Ru", 1.49], ["3 Ru", 2.01], ["4 Ru", 2.53], ["4 Ru", 2.24], ["1 B, 4 Ru", 2.15], ["1 B, 4 Ru", 3.44], ["1 B, 3 Ru", 2.48], ["1 B, 5 Ru", 3.04], ["1 B, 4 Ru", 2.99], ["1 B, 4 Ru", 3.92]], "one_period_of_the_chain": [{"from": "1 B, 4 Ru", "site_eV": 2.72, "jump_Å": 0.6, "through": "1 B, 4 Ru", "converged_saddle_eV": 2.41}, {"from": "1 B, 4 Ru", "site_eV": 2.37, "jump_Å": 0.3, "through": "1 B, 4 Ru", "top_eV": 2.45}, {"from": "1 B, 4 Ru", "site_eV": 2.45, "jump_Å": 2.7, "through": "1 B, 3 Ru", "top_eV": 2.64}, {"from": "6 Ru", "site_eV": 1.31, "jump_Å": 0.3, "through": "6 Ru", "top_eV": 1.35}, {"from": "6 Ru", "site_eV": 1.31, "jump_Å": 0.8, "through": "4 Ru", "rough_path's_top_eV": 1.47}, {"from": "4 Ru", "site_eV": 1.47, "jump_Å": 2.2, "through": "3 Ru", "rough_path's_top_eV": 2.36}, {"from": "1 B, 3 Ru", "site_eV": 2.22, "jump_Å": 0.1, "saddle": "none on the potential"}, {"from": "3 Ru", "site_eV": 1.35, "jump_Å": 1.1, "through": "1 B, 5 Ru", "top_eV": 1.99}, {"from": "3 Ru", "site_eV": 1.79, "jump_Å": 0.8, "through": "3 Ru", "top_eV": 1.92}, {"from": "4 Ru", "site_eV": 1.95, "jump_Å": 0.7, "through": "4 Ru", "top_eV": 2.63}, {"from": "1 B, 4 Ru", "site_eV": 2.52, "jump_Å": 0.3, "through": "1 B, 4 Ru", "top_eV": 2.56}, {"from": "1 B, 4 Ru", "site_eV": 2.44, "jump_Å": 1.1, "through": "1 B, 4 Ru", "top_eV": 2.53}, {"from": "1 B, 3 Ru", "site_eV": 1.84, "jump_Å": 1.0, "through": "1 B, 3 Ru", "top_eV": 2.02}, {"from": "1 B, 4 Ru", "site_eV": 1.84, "jump_Å": 0.5, "through": "1 B, 3 Ru", "top_eV": 2.04}, {"from": "1 B, 4 Ru", "site_eV": 2.03, "jump_Å": 0.1, "through": "1 B, 5 Ru", "top_eV": 1.98}, {"from": "1 B, 5 Ru", "site_eV": 1.97, "jump_Å": 3.4, "through": "4 Ru", "rough_path's_top_eV": 2.28}, {"from": "6 Ru", "site_eV": 2.21, "jump_Å": 1.3, "saddle": "none on the potential"}, {"from": "5 Ru", "site_eV": 1.19, "jump_Å": 1.8, "saddle": "none on the potential"}, {"from": "4 Ru", "site_eV": 2.36, "jump_Å": 1.0, "through": "5 Ru", "converged_saddle_eV": 2.38}]}}}, "cell 2": {"search": "On the potential, 220 starts, 100 shakes of the lower sites and 764 rough paths gave sites at 134 places over 1 Å apart, and 47 saddles. No saddles were found to join 15 of the paths that were refined, which count by their highest points. In its further search for the lowest site, 1036 starts had the guest in a host atom's place, and that atom in a hole beside it.", "solution_energy_eV": {"PBEsol": 0.08, "RPBE": 0.18}, "activation_energy_of_permeation_eV": {"r²SCAN": 1.51, "PBEsol": 1.77, "RPBE": 1.96}, "activation_energy_of_diffusion_eV": {"r²SCAN": 1.87, "PBEsol": 1.69, "RPBE": 1.77}, "r²SCAN": {"lowest_site": {"neighbours_Å": "Ru 2.16, Ru 2.23, Ru 2.31, Ru 2.37, Ru 2.58", "charge_e": -0.71, "cell's_moment_μB": {"with_the_guest": 0.0, "glass_alone": 0.0}, "wavenumbers_per_cm": "213, 236, 302", "partial_volume_Å³": 11.5, "estimated_change_at_a_relaxed_volume_eV": -0.17, "host's_largest_move_Å": "B 2.70", "without_the_guest": "the glass relaxes to another state, at +0.91 eV on the searches' settings", "atoms_near": "Ru 0.69 -0.19 2.04; Ru -1.69 0.78 1.23; Ru -1.20 -1.61 -1.15; Ru -0.33 2.19 -0.82; Ru 1.09 -0.15 -2.33; B 2.58 0.07 -0.74; B -2.11 -1.51 0.79; B 0.90 -2.17 -1.43; Ru 0.71 -2.63 0.57; Ru 0.52 2.43 1.59; Ru -1.62 0.70 -2.50; Ru 2.40 2.06 -0.80"}, "highest_saddle": {"neighbours_Å": "Ru 2.06, Ru 2.08, Ru 2.08, Ru 2.14, Ru 2.60", "charge_e": -0.72, "cell's_moment_μB": {"with_the_guest": 0.0, "glass_alone": 0.0}, "wavenumbers_per_cm": "272, 422, 465", "partial_volume_Å³": 11.3, "estimated_change_at_a_relaxed_volume_eV": -0.16, "host's_largest_move_Å": "B 0.61", "without_the_guest": "the glass relaxes back", "atoms_near": "Ru -1.28 1.44 -0.73; Ru 1.05 1.37 1.17; Ru 0.54 -1.45 -1.40; Ru -0.94 -1.44 1.28; Ru 2.01 -1.27 1.05; B 0.73 1.62 -2.05; Ru -2.09 -1.08 -1.42; Ru -1.36 0.99 2.26; Ru 2.78 -0.07 -1.16; Ru 0.74 -0.36 3.08; Ru -0.69 0.38 -3.14; Ru -3.24 0.30 0.67"}, "total_energies_over_the_lowest_site's_on_the_searches'_settings_eV": {"an_even_sample_of_the_places": [["4 Ru", 0.96], ["5 Ru", 1.24], ["1 B, 3 Ru", 1.4], ["6 Ru", 1.56], ["5 Ru", 1.75], ["4 Ru", 2.13], ["1 B, 4 Ru", 1.94], ["1 B, 3 Ru", 2.46], ["1 B, 3 Ru", 2.76], ["5 Ru", 2.96]], "one_period_of_the_chain": [{"from": "4 Ru", "site_eV": 1.28, "jump_Å": 2.6, "through": "4 Ru", "converged_saddle_eV": 1.88}, {"from": "1 B, 4 Ru", "site_eV": 0.77, "jump_Å": 1.0, "through": "1 B, 4 Ru", "top_eV": 1.54}, {"from": "1 B, 4 Ru", "site_eV": 0.98, "jump_Å": 0.3, "saddle": "none on the potential"}, {"from": "1 B, 4 Ru", "site_eV": 1.12, "jump_Å": 0.5, "through": "1 B, 4 Ru", "top_eV": 1.17}, {"from": "4 Ru", "site_eV": 1.01, "jump_Å": 0.9, "through": "3 Ru", "top_eV": 1.04}, {"from": "5 Ru", "site_eV": 0.89, "jump_Å": 1.9, "through": "4 Ru", "top_eV": 1.56}, {"from": "4 Ru", "site_eV": 1.0, "jump_Å": 2.1, "through": "4 Ru", "top_eV": 1.45}, {"from": "5 Ru", "site_eV": 0.99, "jump_Å": 1.8, "through": "3 Ru", "top_eV": 1.91}, {"from": "4 Ru", "site_eV": 1.61, "jump_Å": 2.4, "through": "4 Ru", "rough_path's_top_eV": 1.95}, {"from": "5 Ru", "site_eV": 1.05, "jump_Å": 0.9, "through": "4 Ru", "top_eV": 1.08}, {"from": "5 Ru", "site_eV": 0.92, "jump_Å": 1.1, "through": "3 Ru", "top_eV": 1.35}]}}}, "cell 3": {"search": "On the potential, 220 starts, 100 shakes of the lower sites and 705 rough paths gave sites at 90 places over 1 Å apart, and 40 saddles. No saddles were found to join 31 of the paths that were refined, which count by their highest points. Of its 265 minima, 67 weren't used, as the glass there had made a move that, on the potential, also lowers it without the guest. In its further search for the lowest site, 1040 starts had the guest in a host atom's place, and that atom in a hole beside it.", "solution_energy_eV": {"PBEsol": -0.56, "RPBE": -0.49}, "activation_energy_of_permeation_eV": {"PBEsol": 1.44, "RPBE": 1.73}, "activation_energy_of_diffusion_eV": {"r²SCAN": 2.36, "PBEsol": 2.0, "RPBE": 2.22}, "r²SCAN": {"lowest_site": {"neighbours_Å": "Ru 2.18, Ru 2.23, Ru 2.27, B 2.44, Ru 2.70, Ru 2.74, Ru 2.75", "charge_e": -0.72, "cell's_moment_μB": {"with_the_guest": 0.0, "glass_alone": 0.0}, "wavenumbers_per_cm": "167, 239, 311", "partial_volume_Å³": 10.2, "estimated_change_at_a_relaxed_volume_eV": -0.16, "host's_largest_move_Å": "B 2.60", "without_the_guest": "the glass relaxes to another state, at +0.10 eV on the searches' settings"}, "highest_saddle": {"neighbours_Å": "Ru 2.05, B 2.18, Ru 2.23, Ru 2.26, Ru 2.27, Ru 2.48", "charge_e": -0.71, "cell's_moment_μB": {"with_the_guest": 0.0, "glass_alone": 0.0}, "wavenumbers_per_cm": "186, 217, 464", "partial_volume_Å³": 9.9, "estimated_change_at_a_relaxed_volume_eV": -0.15, "host's_largest_move_Å": "B 0.69", "without_the_guest": "the glass relaxes to another state, at -0.10 eV on the searches' settings", "atoms_near": "Ru -1.13 -1.05 1.35; B 1.19 1.70 -0.66; Ru -1.16 1.61 -1.03; Ru 1.12 1.12 1.61; Ru 2.07 -0.36 -0.85; Ru 0.28 -2.43 -0.39; B -1.78 -1.73 -0.62; B -2.21 0.87 1.35; Ru -0.79 -1.37 -2.60; Ru 1.33 -1.90 2.00; Ru 0.63 1.08 -2.81; Ru -0.95 2.80 1.20; Ru -3.22 -0.26 -0.43"}, "total_energies_over_the_lowest_site's_on_the_searches'_settings_eV": {"an_even_sample_of_the_places": [["1 B, 1 Ru", 0.84], ["4 Ru", 1.45], ["5 Ru", 1.41], ["3 Ru", 1.53], ["4 Ru", 2.75], ["1 B, 5 Ru", 2.16], ["5 Ru", 2.46], ["1 B, 5 Ru", 2.35], ["1 B, 4 Ru", 2.84], ["4 Ru", 2.87]], "one_period_of_the_chain": [{"from": "1 B, 5 Ru", "site_eV": 1.47, "jump_Å": 2.9, "through": "1 B, 5 Ru", "converged_saddle_eV": 2.11}, {"from": "4 Ru", "site_eV": 1.76, "jump_Å": 0.1, "through": "4 Ru", "top_eV": 1.85}, {"from": "4 Ru", "site_eV": 1.84, "jump_Å": 0.9, "through": "4 Ru", "top_eV": 2.16}, {"from": "4 Ru", "site_eV": 2.04, "jump_Å": 3.3, "through": "1 B, 4 Ru", "rough_path's_top_eV": 2.21}, {"from": "4 Ru", "site_eV": 1.44, "jump_Å": 1.8, "through": "1 B, 5 Ru", "rough_path's_top_eV": 1.9}, {"from": "4 Ru", "site_eV": 2.08, "jump_Å": 3.6, "through": "1 B, 5 Ru", "rough_path's_top_eV": 1.97}, {"from": "1 B, 3 Ru", "site_eV": 0.89, "jump_Å": 1.4, "through": "1 B, 3 Ru", "rough_path's_top_eV": 1.75}, {"from": "3 Ru", "site_eV": 1.36, "jump_Å": 0.1, "saddle": "none on the potential"}, {"from": "3 Ru", "site_eV": 1.49, "jump_Å": 1.2, "through": "3 Ru", "top_eV": 1.95}, {"from": "4 Ru", "site_eV": 1.26, "jump_Å": 3.2, "through": "5 Ru", "rough_path's_top_eV": 1.93}, {"from": "4 Ru", "site_eV": 1.34, "jump_Å": 2.2, "through": "5 Ru", "rough_path's_top_eV": 2.41}, {"from": "1 B, 4 Ru", "site_eV": 1.74, "jump_Å": 0.6, "saddle": "none on the potential"}, {"from": "4 Ru", "site_eV": 1.3, "jump_Å": 0.4, "saddle": "none on the potential"}, {"from": "4 Ru", "site_eV": 1.42, "jump_Å": 0.2, "through": "4 Ru", "top_eV": 1.47}, {"from": "4 Ru", "site_eV": 1.27, "jump_Å": 2.3, "through": "3 Ru", "rough_path's_top_eV": 2.21}, {"from": "4 Ru", "site_eV": 1.71, "jump_Å": 0.2, "through": "4 Ru", "top_eV": 1.95}, {"from": "4 Ru", "site_eV": 1.97, "jump_Å": 0.1, "through": "4 Ru", "top_eV": 2.18}, {"from": "4 Ru", "site_eV": 1.94, "jump_Å": 2.0, "through": "3 Ru", "top_eV": 2.42}, {"from": "6 Ru", "site_eV": 1.62, "jump_Å": 0.7, "through": "6 Ru", "top_eV": 1.63}, {"from": "6 Ru", "site_eV": 1.71, "jump_Å": 0.0, "through": "6 Ru", "top_eV": 1.67}, {"from": "6 Ru", "site_eV": 1.51, "jump_Å": 1.5, "through": "5 Ru", "top_eV": 1.96}, {"from": "1 B, 4 Ru", "site_eV": 1.58, "jump_Å": 0.5, "through": "1 B, 3 Ru", "top_eV": 2.07}, {"from": "1 B, 4 Ru", "site_eV": 1.97, "jump_Å": 2.9, "through": "1 B, 4 Ru", "top_eV": 2.24}]}}}}, "doubts": ["Some of these results are doubtful; see the notes after them."], "notes_on_the_results": {"doubts": ["In cell 1, at the lowest site one of the host's B atoms has moved 2.7 Å, to another place. The search can miss lower sites of that sort, and the way to this one wasn't calculated.", "In cell 2, at the lowest site one of the host's B atoms has moved 2.7 Å, to another place. The search can miss lower sites of that sort, and the way to this one wasn't calculated.", "In cell 3, at the lowest site one of the host's B atoms has moved 2.6 Å, to another place. The search can miss lower sites of that sort, and the way to this one wasn't calculated."]}, "run_times": ["r²SCAN relaxation of the glass alone, in VASP, 3 runs (108 atoms): 470 to 600 s each on 16 vCPUs (AMD EPYC, Intel Xeon).", "a map of the guest's sites and hops on the learned potential PET-MAD-S 1.6, 3 runs (109 atoms): 6,776 to 9,521 s each on 32 vCPUs (AMD EPYC).", "r²SCAN single points, relaxations and vibrations at the guest's sites, in VASP, 6 runs (109 atoms): 582 to 2,797 s each on 32 vCPUs (AMD EPYC, Intel Xeon).", "final r²SCAN single point without spin, in VASP, 12 runs (108 to 109 atoms): 1,044 to 1,650 s each on 32 vCPUs (AMD EPYC, Intel Xeon).", "final r²SCAN single point with spin, in VASP, 3 runs (108 atoms): 2,206 to 3,525 s each on 32 vCPUs (AMD EPYC, Intel Xeon).", "r²SCAN single points with and without spin, in VASP, 9 runs (108 to 109 atoms): 623 to 946 s each on 16 vCPUs (AMD EPYC, Intel Xeon).", "final PBEsol single point without spin, in VASP, 12 runs (108 to 109 atoms): 369 to 724 s each on 32 vCPUs (AMD EPYC, Intel Xeon).", "final RPBE single point without spin, in VASP, 12 runs (108 to 109 atoms): 414 to 699 s each on 32 vCPUs (AMD EPYC, Intel Xeon).", "r²SCAN relaxation of the glass with its guest taken out, in VASP, 13 runs (108 atoms): 432 to 1,595 s each on 16 vCPUs (AMD EPYC, Intel Xeon).", "r²SCAN single points, saddles and vibrations along the guest's chains of hops, in VASP, 3 runs (109 atoms): 6,969 to 39,335 s each on 32 vCPUs (AMD EPYC).", "the guest in the host's atoms' places, on the learned potential PET-MAD-S 1.6, 3 runs (109 atoms): 1,754 to 2,313 s each on 32 vCPUs (AMD EPYC, Intel Xeon).", "r²SCAN single points of the guest's gas or crystal, in VASP (2 atoms): 250 s on 16 vCPUs (Intel Xeon).", "PBEsol single points of the guest's gas or crystal, in VASP (2 atoms): 228 s on 16 vCPUs (AMD EPYC).", "RPBE single points of the guest's gas or crystal, in VASP (2 atoms): 241 s on 16 vCPUs (AMD EPYC)."]}